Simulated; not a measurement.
{"formula": "KV(SO4)2", "space_group": "C2/m", "property": "surface energy and band edges", "of": {"face": "(0 0 1)", "termination": "half a plane of K, with O at 1.01 Å beneath it as cut"}, "method": {"name": "r²SCAN+U (U = 1 eV on V) on a slab", "program": "dft"}, "notes": ["The cut leaves half of one plane on each side, and a face that ends in a whole plane can have very different values.", "The cut breaks 23.6 K–O (2.83 to 3.14 Å) bonds per nm², for the two new faces together.", "In the slab, the orbitals that have a U started from the crystal's own filling. The free atoms were slightly shaken. The outer ions' other fillings weren't searched, and one may lie lower.", "The slab is bare and stoichiometric. A learned potential (PET-OMat) chose its cut and starting positions, from which r²SCAN+U relaxed it.", "The remaining notes are on the crystal's structure and ground state.", "In our tests on oxides, the gap in r²SCAN with a U missed measured ones by 0.5 eV on average, and was about as often too wide as too narrow.", "r²SCAN+U can choose the wrong magnetic order, or give one to a crystal that really has none."], "caution": "Some of these results are doubtful; see the notes after them.", "values": {"surface_energy_J_per_m2": null, "ionisation_energy_eV": null, "electron_affinity_eV": null}, "structure": {"cell": {"a": 8.212, "b": 5.167, "c": 7.846, "beta": 94.23}, "sites": [["K", "2a", 0, 0, 0], ["V", "2c", 0, 0, 0.5], ["S", "4i", 0.3711, 0, 0.7011], ["O", "4i", 0.2421, 0, 0.5611], ["O", "4i", 0.3128, 0, 0.8705], ["O", "8j", 0.0225, 0.2673, 0.3186]], "relaxed_in": "r²SCAN+U (U = 1 eV on V)", "starting_structure": "a calculated one from the Materials Cloud three-dimensional crystals database, as copied in the data set Massive Atomic Diversity", "slab": {"atoms": 96, "thickness_A": 15.6, "surface_cell": {"a": 9.7, "b": 9.7, "gamma": 115.6}}}, "ground_state": {"method": "r²SCAN+U", "program": "dft", "energy_above_hull_meV_per_atom": 0, "magnetic_order": "antiferromagnetic", "kind_of_order_is_decided_in_this_method": false}, "notes_on_the_results": {"notes": ["The slab, or the cell that it's set against, may not have kept the crystal's state of spins and orbitals. So its figures are unreliable, and none is given as a value.", "The remaining notes are on the crystal's structure and ground state.", "The magnetic order is undecided, since the lowest states are too close to rank with confidence.", "The gap depends on the order: in r²SCAN+U and on the same k-points, another state, with a net moment of 2.0 μB per formula unit, has a gap that is 0.38 eV narrower."], "on_the_method": {"known_error": "None applies, since it gives no value."}}, "run_times": {"this_property": ["The learned potential PET-OMat, first guess at the structure, which DFT may not use (24 atoms): 10 s on 4 vCPUs (AMD EPYC).", "The learned potential PET-OMat, screening and relaxations of candidate slabs, 4 runs: from 2.2 min (at most 96 atoms, 1 face) to 17 min (at most 96 atoms, 11 faces) on 16 vCPUs (AMD EPYC), summing to 33 min.", "r²SCAN+U relaxation in a fixed cell, 7 runs (spin-polarised): from 50 s (24 atoms, 54 k-points, 6 steps) to 4.8 min (96 atoms, 4 k-points, cell with vacuum, 11 steps) on 16 vCPUs (AMD EPYC), summing to 21 min.", "r²SCAN+U single point, 8 runs (spin-polarised): from 14 s (24 atoms, 54 k-points) to 3.9 min (120 atoms, 9 k-points, cell with vacuum) on 16 vCPUs (AMD EPYC), summing to 9.6 min.", "r²SCAN+U single point with band energies, 2 runs (spin-polarised): 11 s (24 atoms, 32 k-points, bands at 1 k-point) and 6.8 min (120 atoms, 9 k-points, bands at 14 k-points, cell with vacuum) on 16 vCPUs.", "HSE06 single point (24 atoms, 32 k-points, spin-polarised): 74 s on 16 vCPUs (Intel Xeon).", "HSE06 single point (72 atoms, 4 k-points, spin-polarised, cell with vacuum): 95 min on 32 vCPUs (AMD EPYC).", "Together these used 70 vCPU-hours.", "These runs were for 3 cuts of its faces together."]}}